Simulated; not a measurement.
{"formula": "CaPdAg3", "space_group": "P2_1/m", "property": "Bader charges", "method": {"name": "r²SCAN, with Bader's analysis of the density", "program": "our DFT code", "known_error": "In our tests on over 100 crystals, our DFT code's and VASP's mean charges of an element differed by 0.01 e in the median, and by about 0.3 e at most, in perchlorates, where our DFT code's match a calculation with all the electrons."}, "notes": ["A Bader charge is not an oxidation state: in a salt it's usually smaller, and in an alloy it also counts how the atoms share the space.", "Our own script averages the atoms' charges, and gives any maximum of the density on a bond between two like atoms of a non-metal or metalloid to those atoms.", "Electrons between the atoms, as in an electride, count as an atom's unless the density has a maximum there."], "values": {"mean_charges_e": {"Ca": 1.37, "Pd": -0.58, "Ag": -0.26}, "mean_basin_volumes_Å3": {"Ca": 12.6, "Pd": 20.7, "Ag": 20.4}}, "structure": {"cell": {"a": 6.425, "b": 4.374, "c": 6.736, "beta": 92.74}, "sites": [["Ca", "2e", 0.2315, 0.25, 0.2349], ["Pd", "2e", 0.0554, 0.25, 0.8314], ["Ag", "2e", 0.4407, 0.25, 0.6636], ["Ag", "2e", 0.6709, 0.25, 0.0574], ["Ag", "2e", 0.8348, 0.25, 0.4507]], "relaxed_in": "r²SCAN", "starting_structure": "a calculated one from the Alexandria database"}, "ground_state": {"method": "r²SCAN", "program": "our DFT code", "energy_above_hull_meV_per_atom": 65, "magnetic_order": "none"}, "run_times": {"this_property": ["Our DFT code, r²SCAN single point with Bader charges (10 atoms, 480 k-points): 15 s on 16 vCPUs (AMD EPYC)."]}}